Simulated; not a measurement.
{"material": "amorphous SnTiO₄ on GaN", "family": "amorphous insulators on GaN and silicon carbide", "design": {"channel": "GaN", "host": "Ti", "guest": "Sn", "share": 0.5, "nitrogen": 0}, "what": "one cell of amorphous SnTiO₄", "formula": "Sn18Ti18O72", "method": "Quenched from the melt with the learned potential PET-MAD, which also gave the vibrations, and relaxed with its cell in r²SCAN (our DFT code). The gap with vibrations is from one snapshot, so its difference from the gap at rest is noisy. A gap is at Γ. It passes over one filled level for every 20 anions, and up to as many empty ones that are spread over fewer than ten atoms. The optical permittivity is from r²SCAN in VASP.", "check_against_measurements": {"summary": "Barriers for holes were compared with 18 photoemission values from three groups, mostly of simple oxides on GaN. A change of insulator within one group's values was 0.63 eV off, against 1.03 eV for predicting no change, but among the metal oxides alone it was hardly better than predicting no change. Barriers for electrons failed the same check (1.6 eV off, no better than no change), and oxynitrides, the interface's own dipole and the other properties are unchecked.", "properties": {"barrier for holes": {"bar": "missed, with an error in a change of 0.63 eV, where 0.5 was allowed and predicting no change gives 1.03", "least_change_taken_as_resolved": "0.65 eV"}}, "failed": {"barrier for electrons": "an error in a change of 1.63 eV, against a bar of 0.50 and 1.60 for predicting no change"}}, "known_limit": "Against 12 measured cases on GaN and SiC, ten of this method's conduction edges were within about 0.8 eV, as often high as low. MgO's was about 3 eV too low, and that of an oxide of Al and Ti 1.5 eV too high. So a change in the barrier for electrons between insulators was no better than predicting none.", "caveats": ["By our own rule, a cell is partly crystallised if its cations' strongest Bragg peak is over half a perfect crystal's. Glassy ones have 0.15 to 0.4 of it, and some lie between.", "The hybrid's gaps of these glasses can miss those of real films by about 2 eV either way. Silica's is 9.9 eV against a measured 8.9 (Afanas'ev and Stesmans, 2000), and MgO's barriers on GaN are 2.3 eV for holes and 0.1 for electrons, against a measured 1.2 and 2.8 (Supardan and colleagues, 2019)."], "quench_ps": 14.7, "partly_crystallised": false, "density_g_cm3": 4.449, "optical_permittivity_zz": 3.971, "gap_ev": {"r2scan": 2.934, "hse06": 4.012, "dielectric_dependent_pbe0": 4.78, "dielectric_dependent_pbe0_with_vibrations": 4.492}, "cations": {"Sn": {"anions_around": 5.5, "median_bond_angstrom": 2.045}, "Ti": {"anions_around": 5.333, "median_bond_angstrom": 1.925}}, "largest_force_left_ev_angstrom": 0.065, "structure_from_learned_potential": {"lattice_angstrom": [[11.663, 0.0, 0.0], [0.0, 11.663, 0.0], [0.0, 0.0, 11.663]], "sites_fractional": [["O", 0.1727, 0.221, 0.9851], ["O", 0.0922, 0.4442, 0.9382], ["O", 0.0895, 0.0523, 0.3212], ["O", 0.9201, 0.6215, 0.8052], ["O", 0.3452, 0.6729, 0.3092], ["O", 0.443, 0.4354, 0.307], ["Ti", 0.3747, 0.0451, 0.8313], ["Ti", 0.1529, 0.6502, 0.5986], ["Ti", 0.2297, 0.1497, 0.2748], ["O", 0.2608, 0.169, 0.4243], ["Ti", 0.6762, 0.207, 0.1848], ["O", 0.7031, 0.1876, 0.3347], ["O", 0.215, 0.0523, 0.8127], ["Ti", 0.8143, 0.2036, 0.9556], ["Ti", 0.9323, 0.2358, 0.6984], ["O", 0.5861, 0.5973, 0.9575], ["Sn", 0.1446, 0.3896, 0.7788], ["O", 0.5252, 0.7131, 0.7672], ["O", 0.74, 0.4665, 0.8553], ["O", 0.7834, 0.808, 0.8092], ["Sn", 0.5575, 0.7298, 0.0673], ["Sn", 0.7147, 0.6837, 0.4703], ["Sn", 0.6839, 0.4278, 0.0203], ["O", 0.7917, 0.6444, 0.3169], ["O", 0.8274, 0.176, 0.1233], ["O", 0.7255, 0.8467, 0.4189], ["Sn", 0.6301, 0.5761, 0.7834], ["O", 0.3344, 0.3469, 0.583], ["O", 0.5074, 0.4072, 0.0172], ["O", 0.3233, 0.0405, 0.2244], ["Sn", 0.0265, 0.369, 0.3044], ["O", 0.8791, 0.9639, 0.2108], ["O", 0.1412, 0.3686, 0.4269], ["O", 0.1736, 0.8242, 0.1212], ["Ti", 0.9675, 0.6437, 0.382], ["O", 0.8825, 0.6779, 0.5221], ["Sn", 0.4369, 0.3523, 0.1628], ["O", 0.818, 0.0287, 0.9544], ["O", 0.2852, 0.2792, 0.1904], ["Sn", 0.4339, 0.3354, 0.7178], ["O", 0.5649, 0.6134, 0.4544], ["O", 0.4654, 0.161, 0.7579], ["O", 0.7282, 0.6364, 0.6552], ["Ti", 0.827, 0.6713, 0.1651], ["Ti", 0.812, 0.176, 0.4485], ["Sn", 0.7597, 0.9233, 0.0769], ["Sn", 0.9173, 0.4803, 0.9007], ["O", 0.5883, 0.3193, 0.6478], ["O", 0.6397, 0.0316, 0.1422], ["O", 0.3063, 0.3639, 0.8308], ["Ti", 0.356, 0.7396, 0.7579], ["O", 0.8914, 0.8001, 0.0632], ["Sn", 0.6107, 0.8631, 0.7859], ["Ti", 0.2103, 0.2797, 0.5263], ["O", 0.685, 0.0217, 0.7752], ["O", 0.9372, 0.0829, 0.6873], ["O", 0.6972, 0.0999, 0.5507], ["O", 0.3048, 0.4504, 0.0544], ["O", 0.981, 0.6808, 0.2179], ["O", 0.4954, 0.4741, 0.7984], ["O", 0.4519, 0.8538, 0.149], ["O", 0.8616, 0.3533, 0.9997], ["Ti", 0.4781, 0.5848, 0.3254], ["Sn", 0.4673, 0.029, 0.1332], ["O", 0.2968, 0.7138, 0.6177], ["O", 0.8839, 0.0335, 0.45], ["O", 0.5552, 0.6163, 0.2001], ["O", 0.8635, 0.8821, 0.6308], ["O", 0.6645, 0.3642, 0.1792], ["O", 0.9405, 0.4946, 0.3708], ["O", 0.0499, 0.7527, 0.6702], ["Sn", 0.3115, 0.751, 0.1678], ["Ti", 0.8763, 0.7165, 0.694], ["O", 0.3912, 0.6678, 0.0393], ["O", 0.8621, 0.2709, 0.5629], ["O", 0.0188, 0.9404, 0.8517], ["O", 0.4065, 0.053, 0.9774], ["O", 0.2404, 0.8234, 0.813], ["O", 0.6147, 0.8619, 0.9636], ["O", 0.9228, 0.2331, 0.3376], ["Ti", 0.1702, 0.3593, 0.0725], ["O", 0.9684, 0.3839, 0.7651], ["O", 0.44, 0.9142, 0.7775], ["Sn", 0.9643, 0.1162, 0.2059], ["O", 0.6693, 0.242, 0.9857], ["Ti", 0.03, 0.9655, 0.441], ["O", 0.3233, 0.6082, 0.8372], ["O", 0.1154, 0.2587, 0.6595], ["O", 0.0837, 0.4474, 0.1656], ["O", 0.0544, 0.0261, 0.0803], ["O", 0.1516, 0.5169, 0.6684], ["Ti", 0.3988, 0.5224, 0.9423], ["Sn", 0.0164, 0.8535, 0.1735], ["Ti", 0.0953, 0.0952, 0.9379], ["Sn", 0.6462, 0.1719, 0.7008], ["O", 0.0218, 0.8367, 0.3585], ["Sn", 0.1253, 0.9087, 0.7251], ["O", 0.1246, 0.9617, 0.5645], ["O", 0.5081, 0.1951, 0.1761], ["O", 0.091, 0.235, 0.1977], ["O", 0.977, 0.176, 0.8881], ["O", 0.7886, 0.2249, 0.786], ["O", 0.808, 0.5572, 0.0598], ["Sn", 0.8593, 0.971, 0.7939], ["O", 0.6999, 0.779, 0.1533], ["Ti", 0.7426, 0.9378, 0.5391], ["O", 0.1081, 0.637, 0.4523], ["O", 0.6287, 0.8678, 0.6144]]}, "structure_after_r2scan": {"lattice_angstrom": [[11.73, -0.028, 0.153], [-0.028, 11.836, -0.017], [0.153, -0.017, 11.16]], "sites_fractional": [["O", 0.1505, 0.2586, 0.9444], ["O", 0.0831, 0.4665, 0.9442], ["O", 0.0814, 0.0628, 0.3316], ["O", 0.9121, 0.6161, 0.821], ["O", 0.3416, 0.6753, 0.315], ["O", 0.4263, 0.4407, 0.3296], ["Ti", 0.3761, 0.0188, 0.8208], ["Ti", 0.1632, 0.6431, 0.6068], ["Ti", 0.2229, 0.1515, 0.274], ["O", 0.2681, 0.1683, 0.4237], ["Ti", 0.6664, 0.1974, 0.1749], ["O", 0.6882, 0.2044, 0.3319], ["O", 0.2222, 0.0597, 0.8031], ["Ti", 0.8209, 0.2034, 0.9603], ["Ti", 0.9157, 0.2451, 0.6953], ["O", 0.6174, 0.5995, 0.9672], ["Sn", 0.1394, 0.3819, 0.7941], ["O", 0.5368, 0.7052, 0.77], ["O", 0.7399, 0.4474, 0.866], ["O", 0.8093, 0.8207, 0.7947], ["Sn", 0.5578, 0.7265, 0.0722], ["Sn", 0.7078, 0.6999, 0.4863], ["Sn", 0.6614, 0.4365, 0.0333], ["O", 0.7831, 0.6341, 0.3316], ["O", 0.8204, 0.1594, 0.1278], ["O", 0.7384, 0.8527, 0.3966], ["Sn", 0.6373, 0.5636, 0.7883], ["O", 0.3438, 0.346, 0.5821], ["O", 0.4844, 0.4193, 0.0261], ["O", 0.3105, 0.0403, 0.216], ["Sn", 0.0207, 0.3691, 0.3179], ["O", 0.895, 0.9615, 0.1917], ["O", 0.1461, 0.3651, 0.4285], ["O", 0.1686, 0.8215, 0.1257], ["Ti", 0.9636, 0.6317, 0.3985], ["O", 0.883, 0.6898, 0.5311], ["Sn", 0.4442, 0.3473, 0.1863], ["O", 0.8132, 0.0244, 0.9438], ["O", 0.2857, 0.2845, 0.1775], ["Sn", 0.4378, 0.3308, 0.7218], ["O", 0.5588, 0.628, 0.466], ["O", 0.4638, 0.1527, 0.7583], ["O", 0.7391, 0.6263, 0.664], ["Ti", 0.8187, 0.6613, 0.1752], ["Ti", 0.7964, 0.1867, 0.4432], ["Sn", 0.764, 0.9152, 0.0719], ["Sn", 0.9115, 0.474, 0.917], ["O", 0.5908, 0.3117, 0.6483], ["O", 0.6366, 0.0258, 0.1407], ["O", 0.3103, 0.3835, 0.8353], ["Ti", 0.3758, 0.743, 0.7508], ["O", 0.8909, 0.784, 0.0668], ["Sn", 0.63, 0.8516, 0.7764], ["Ti", 0.2183, 0.2796, 0.5301], ["O", 0.6981, 0.0074, 0.7422], ["O", 0.9417, 0.0995, 0.6484], ["O", 0.6824, 0.0958, 0.5348], ["O", 0.275, 0.475, 0.0524], ["O", 0.9735, 0.6693, 0.23], ["O", 0.4967, 0.4738, 0.7976], ["O", 0.451, 0.8513, 0.1581], ["O", 0.8909, 0.3298, 0.0073], ["Ti", 0.471, 0.5876, 0.3386], ["Sn", 0.4628, 0.0211, 0.137], ["O", 0.3035, 0.7172, 0.6127], ["O", 0.8672, 0.0455, 0.4219], ["O", 0.5538, 0.6085, 0.2054], ["O", 0.8921, 0.9037, 0.5941], ["O", 0.6272, 0.3634, 0.1922], ["O", 0.9336, 0.4853, 0.4023], ["O", 0.0634, 0.7476, 0.6883], ["Sn", 0.309, 0.7501, 0.1669], ["Ti", 0.8896, 0.7115, 0.7054], ["O", 0.3961, 0.6712, 0.0352], ["O", 0.838, 0.2845, 0.5615], ["O", 0.0253, 0.9525, 0.8408], ["O", 0.411, 0.0279, 0.9705], ["O", 0.2769, 0.856, 0.8126], ["O", 0.6258, 0.8515, 0.9594], ["O", 0.9117, 0.2412, 0.3312], ["Ti", 0.1594, 0.3698, 0.0787], ["O", 0.9642, 0.3823, 0.7671], ["O", 0.4691, 0.909, 0.7506], ["Sn", 0.967, 0.1172, 0.2081], ["O", 0.6732, 0.255, 0.0011], ["Ti", 0.0122, 0.9674, 0.4627], ["O", 0.3224, 0.6235, 0.8313], ["O", 0.1236, 0.2593, 0.6655], ["O", 0.0717, 0.4551, 0.1765], ["O", 0.0673, 0.0629, 0.0623], ["O", 0.1567, 0.5113, 0.6771], ["Ti", 0.3741, 0.5132, 0.9355], ["Sn", 0.0105, 0.8337, 0.1861], ["Ti", 0.0969, 0.1123, 0.9154], ["Sn", 0.6362, 0.1606, 0.6965], ["O", 0.0158, 0.8444, 0.3689], ["Sn", 0.1417, 0.9029, 0.7253], ["O", 0.1326, 0.9567, 0.5612], ["O", 0.4998, 0.1841, 0.1776], ["O", 0.0907, 0.2428, 0.1991], ["O", 0.9623, 0.1659, 0.8617], ["O", 0.7756, 0.2146, 0.7851], ["O", 0.8112, 0.5335, 0.0777], ["Sn", 0.8739, 0.9896, 0.7727], ["O", 0.6996, 0.7744, 0.1594], ["Ti", 0.7563, 0.9464, 0.5159], ["O", 0.1068, 0.6341, 0.4589], ["O", 0.6599, 0.8338, 0.5985]]}, "run_times": ["r²SCAN and HSE06 on the channel's crystal in our DFT code (4 atoms): 11 s on 16 vCPUs (Intel Xeon).", "melt, quench and vibrations of the glass with PET-MAD, 6 runs (108 atoms): 1,410 to 3,450 s each on 4 vCPUs (AMD EPYC).", "r²SCAN relaxation of the glass in our DFT code, 6 runs (108 atoms): 297 to 1,171 s each on 16 vCPUs (Intel Xeon).", "levels of the glass in our DFT code, once with HSE06 and twice with dielectric-dependent PBE0, 6 runs (108 atoms): 498 to 1,029 s each on 16 vCPUs (Intel Xeon).", "melt and quench of the insulator on the channel with PET-MAD, 10 runs (291 atoms): 561 to 1,327 s each on 16 vCPUs (AMD EPYC, Intel Xeon).", "r²SCAN relaxation of the stack in our DFT code, 10 runs (381 atoms): 349 to 1,211 s each on 16 vCPUs (Intel Xeon)."]}